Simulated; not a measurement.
{"formula": "Sb8Se3", "space_group": "R-3m", "property": "phonon-limited electrical resistivity", "method": {"name": "An attempt at harmonic phonons and their coupling to the electrons by linear response in r²SCAN, without spin–orbit coupling", "program": "dft", "known_error": "In our tests it gave 0.35 to 1.6 times the measured resistivities of 37 compounds, and typically 0.85 times."}, "notes": ["The run wasn't on the structure given, but on the one to which it relaxes again in r²SCAN without dispersion forces."], "caution": "The crystal's structure or ground state is in some doubt; see the notes after the results.", "structure": {"cell": {"a": 4.208, "c": 62.908}, "sites": [["Sb", "6c", 0, 0, 0.0906], ["Sb", "6c", 0, 0, 0.179], ["Sb", "6c", 0, 0, 0.3614], ["Sb", "6c", 0, 0, 0.4488], ["Se", "3a", 0, 0, 0], ["Se", "6c", 0, 0, 0.2819]], "relaxed_in": "r²SCAN+rVV10", "starting_structure": "a calculated one from the Alexandria database"}, "values": {"resistivity_300K_microohm_cm": null}, "ground_state": {"method": "r²SCAN+rVV10", "program": "dft", "energy_above_hull_meV_per_atom": 19, "magnetic_order": "none"}, "notes_on_the_results": {"notes": ["No value is given. On its mesh of k-points, and without spin–orbit coupling, r²SCAN gives it a gap of about 0.1 eV, so the linear response wasn't started. The crystal may be a semiconductor, or a semimetal whose small pockets that mesh misses.", "The remaining notes are on the crystal's structure and ground state.", "The ground state's bands, in r²SCAN+rVV10, touch or overlap only slightly, and that functional can close a real gap."]}, "run_times": {"this_property": ["r²SCAN single point (11 atoms, 49 k-points): 9 s on 4 vCPUs (Intel Xeon Platinum 8375C).", "r²SCAN relaxation, 2 runs (11 atoms): 20 s (169 k-points, 6 steps) and 23 s (64 k-points, 8 steps) on 4 vCPUs.", "Together these used 3.5 vCPU-minutes."]}}